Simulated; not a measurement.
{"formula": "Sr2ZrO4", "space_group": "Pbam", "property": "point defect", "of": {"defect": "Fe on Zr's site"}, "method": {"name": "r²SCAN supercell at one k-point, searched from several starting structures in PBEsol, relaxed in VASP, given its energies by single points in our DFT code, corrected for its size, and set against HSE06's band edges", "program": "VASP 6.6.1 for the supercells' structures, with our DFT code for their energies, our DFT code for the band edges and the permittivity, and pydefect 0.10.1 for the correction", "known_error": "Twenty-nine levels of Ti to Cu, nearly all in tetrahedral semiconductors, were 0.2 eV from measured ones on average, but both in gaps of over 3.5 eV were 0.8 too high; formation energies were 0.5 eV off for Schottky and Frenkel pairs, nearly all in halides, and a like calculation of neutral oxygen vacancies was 0.8 eV off. All those tests but the oxygen vacancies' had VASP's energies for the supercells, and not our DFT code's. The cells weren't relaxed again in our DFT code, which would usually change the energies only slightly. A capture's relaxation and emission peak are more sensitive to that."}, "notes": ["Charges from +2 to −4 were calculated, in a supercell of 84 atoms whose images lie 11.8 Å apart. There, at one mean-value k-point, away from Γ, VASP relaxed 43 defect structures with PBEsol, and then, with r²SCAN, the best at each charge that the defect held. A relaxation stops, often at its first step in the second functional, once it is predicted to gain under 4 meV more in the first or 8 meV in the second, and that gain is counted. One that runs out of steps may have up to 50 meV left. The size correction (after Kumagai and Oba) uses a static permittivity of 12 to 50 by axis.", "The remaining notes are on the crystal's structure and ground state.", "The gap in r²SCAN is typically 20 to 30% too narrow, by our tests."], "caution": "Some of these results are doubtful; see the notes after them.", "structure": {"cell": {"a": 6.052, "b": 10.252, "c": 3.381}, "sites": [["Sr", "4g", 0.0669, 0.3204, 0], ["Zr", "2b", 0, 0, 0.5], ["O", "4g", 0.2146, 0.0458, 0], ["O", "4h", 0.1322, 0.8139, 0.5]], "relaxed_in": "r²SCAN", "starting_structure": "a calculated one from the Open Quantum Materials Database"}, "values": {"host_band_gap_eV": 5.11, "stable_charges": [1, 0, -1, -2], "further_charges_may_be_stable": true, "transition_levels": [{"charges": "+1/0", "above_valence_band_eV": 1.25, "below_conduction_band_eV": 3.86}, {"charges": "0/-1", "above_valence_band_eV": 2.13, "below_conduction_band_eV": 2.98}, {"charges": "-1/-2", "above_valence_band_eV": 3.65, "below_conduction_band_eV": 1.46}], "formation_energy_with_fermi_level_at_valence_band_top_eV": {"+2": 0.92, "+1": 0.0, "0": 1.24, "-1": 3.37, "-2": 7.02}, "formation_energy_with_fermi_level_in_mid_gap_eV": 0.81, "growth_for_these_energies": {"favours_the_defect": "most", "chemical_potentials_from_elements_at_0_K_eV": {"Fe": -2.35, "Zr": -8.57}, "in_equilibrium_with": ["the phases into which the crystal would decompose, in its place", "solid SrO from the Materials Project", "solid SrZrO₃ from the Materials Project", "solid Sr₂FeO₄ from the Materials Project"]}, "unpaired_electrons": {"+1": 3, "0": 4, "-1": 5, "-2": 4}, "capture_of_a_carrier": {"charge_before": 0, "captures": "electron", "zero_phonon_line_eV": 2.99, "relaxation_energy_eV": 1.25, "mean_phonon_energy_meV": 75, "huang_rhys_factor": null, "classical_barrier_to_nonradiative_capture_eV": 0.6, "emission_peak_if_radiative_eV": 1.74, "emission_width_at_300_K_eV": 0.76}}, "ground_state": {"method": "r²SCAN", "program": "our DFT code", "energy_above_hull_meV_per_atom": 30, "magnetic_order": "none"}, "notes_on_the_results": {"notes": ["Aligned by the mean electrostatic potential, HSE06's valence-band top lies 0.75 eV below r²SCAN's, and its conduction-band bottom 0.30 eV above r²SCAN's, whose gap is 4.06 eV with the supercell's settings. Unless it is said below, a deep level stays put while those edges move, so its depth changes by that edge's shift.", "The formation energies and levels are from single points in our DFT code with r²SCAN, at the same k-point, on the structures that VASP relaxed: the perfect cell's and the defect's at charges of +2, +1, 0, −1, −2, −3 and −4. The elements' energies are our DFT code's too, as the chemical potentials are. The structures, the spins, the orbitals that decide which states count and the relaxation that follows a capture are VASP's. So are r²SCAN's own gap and band edges above, and the energy by which the perfect crystal traps a carrier, which therefore compares only roughly with the energies here.", "At a charge of −2, with four unpaired electrons and 92% of the atoms' spin on one Fe, it has 2 O at 1.93 Å, where Zr had 6 O at 2.07 to 2.18 Å (of which 4 O are now 2.50 to 2.56 Å away). At a charge of −1, with five unpaired electrons and 85% of the atoms' spin on one Fe, it has 4 O at 1.91 to 2.00 Å, where Zr had 6 O at 2.07 to 2.18 Å (of which 2 O are now 2.86 to 2.97 Å away), and lies 0.4 Å off the site. At a charge of 0, with four unpaired electrons and 85% of the atoms' spin on one Fe, it has 4 O at 1.81 to 1.84 Å, where Zr had 6 O at 2.07 to 2.18 Å (of which 2 O are now 3.01 Å away), and lies 0.5 Å off the site. At a charge of +1, with three unpaired electrons and 87% of the atoms' spin on one Fe, it has 6 O at 1.84 to 2.14 Å, where Zr had 6 O at 2.07 to 2.18 Å.", "These energies put the crystal 30 meV per atom above its competing phases of other formulas, which is within the functional's error, so it is taken as level with them, which narrows the chemical potentials' range or fixes them.", "At a charge of 0 the defect can capture an electron from the conduction-band bottom, which frees 2.99 eV. The atoms then move, and give 1.25 eV to phonons, so the emission peaks at 1.74 eV. Of that relaxation, 0.39 eV is the correction for the cell's size, mostly for the ions' polarisation beyond it. The motion and its forces are only those within the cell. By the forces that set off that motion, the phonons' mean energy is 75 meV, and so the Huang–Rhys factor is 17. That makes the band 0.72 eV wide at half its height in the cold, and 0.76 eV at 300 K. The two states' parabolas cross 0.60 eV up, which is the classical barrier to capture without light. Any error in HSE06's gap passes into these energies. Stiff modes rule the phonons' mean energy, and far softer ones may rule the atoms' motion, so that Huang–Rhys factor can't be trusted. This isn't the light of a transition within Fe's own d or f shells, which wasn't calculated. The electron is taken from its band's edge, though by this method it first traps itself in this crystal, by 0.30 eV, which would lower the zero-phonon line by as much. In our tests in GaN, this method's emission peaks were 0.15 to 0.9 eV too low.", "At a charge of −1 at least one starting structure didn't settle, or rearranged the whole cell, and is left out. Where Fe has a partly filled d or f shell, its levels are less sure, since r²SCAN misplaces such a shell. At a charge of +2 a state with two unpaired electrons lay lowest in PBEsol, but had some of its charge in a band. So the one that was kept, with no unpaired electrons, may be an excited state, and that charge more stable than it seems. At a charge of −3 a state with five unpaired electrons lay lowest in PBEsol, but had some of its charge in a band. So the one that was kept, with one unpaired electron, may be an excited state, and that charge more stable than it seems.", "With the Fermi level at the valence-band top, the formation energy is 13.56 eV at a charge of −3 and 19.87 eV at −4. By these runs those charges are never stable, and in a larger cell the defect may not keep them.", "O₂ is taken as no richer than at 1000 K and 1 bar, and all else is at 0 K. With the Fermi level less than 1.74 eV below the conduction-band bottom its energy is below zero, so it would form until it had pushed the Fermi level back.", "Only the nearest neighbours are listed, so longer bonds may be left out. HSE06 often makes so wide a gap too narrow, by a few tenths of an eV or, in the widest, by over 2 eV, so levels may lie further from one edge or both than is given, and one just inside the true gap may be missed. The edges' error also passes into the formation energies of charged states, and of those with a shallow or localised carrier.", "The remaining notes are on the crystal's structure and ground state.", "Another structure of this formula, one built by analogy in space group P4_2/ncm, lies 15 meV per atom below the crystal."]}, "run_times": {"this_property": ["Our DFT code, r²SCAN single point (14 atoms, 48 k-points): 11 s on 4 vCPUs (AMD EPYC).", "Our DFT code, HSE06 single point with band energies (14 atoms, 30 k-points, bands at 3 k-points): 43 s on 16 vCPUs (AMD EPYC).", "Our DFT code, r²SCAN single point with band energies (14 atoms, 135 k-points, bands at 4 k-points): 17 s on 4 vCPUs (AMD EPYC).", "Our DFT code, r²SCAN DFPT Γ-point phonons, permittivity and Born charges with their ground state (14 atoms, 48 k-points, further k-points of its own for the field's response): 21 s on 16 vCPUs (AMD EPYC).", "pydefect, finite-size charge corrections, 47 runs: 2 to 4 s each on 4 vCPUs (AMD EPYC), summing to 2.0 min.", "Our DFT code, r²SCAN single point, 8 runs (84 atoms, 1 k-point): from 23 s to 2.5 min (spin-polarised, charged cell) on 4 vCPUs (Intel Xeon), summing to 11 min.", "Its runs, timed or not, include those on the perfect crystal, and any on an element, but not those behind its hull of competing phases."]}}